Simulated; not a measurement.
{"step": "RhCl(PF3)2* → Rh(PF3)2* + Cl*", "face": "MnP-type RhSi(011)", "about": "Part of a network of reactions for the thermal atomic layer deposition of RhSi on itself. The slab was cut from the crystal at rev-vdW-DF2's lattice (a = 5.570, b = 3.107, c = 6.393 Å), and is 7.0 Å thick, with its lowest 50% of atoms held and Si outermost. In rev-vdW-DF2 it had the lowest surface energy of 38 endings of 9 low-index faces that aren't polar, each in its smallest cell, at chemical potentials midway between those of the film's equilibria with its two neighbouring solids. In rev-vdW-DF2's tests of this slab with Cl, CO and an adatom, a finer k-mesh than the energies' moved an energy of adsorption by up to 0.02 eV (1.2%), and more held layers by 0.05 eV (3.8%), where the percentages are of those energies' mean size. The film is taken to be this form of the crystal, though it may grow in another, or be amorphous.", "method": "Plane-wave PAW DFT in our DFT code. rev-vdW-DF2 made the structures and vibrations, from starts that learned potentials proposed, and r²SCAN+rVV10, optB88-vdW and RPBE are single points on those structures. optB88-vdW is close kin to rev-vdW-DF2, so their agreement shows little, and RPBE has no dispersion, so it binds large fragments too weakly. A star marks what is adsorbed. Each fragment is alone in its cell on a clean face, where a film that grows is crowded and rough. Energies are electronic, with no zero-point energy unless they say so. The slab is Rh48Si48, with its lowest 48 atoms held, in a cell of 1.58 nm² by 25 Å, with a dipole correction. Its k-mesh is 2×2 shifted for structures and 2×2 shifted for energies, which are extrapolated from a Gaussian smearing of 0.2 eV. Each energy had a search for lower electronic states. rev-vdW-DF2's also tested for a magnet, and the other methods have spin only where it found one. Wavenumbers are with the slab held still, so by the reduced mass the stretch of a bond to one of its atoms is too low, by up to about half where that atom is much the lighter. Reactants and products are each at their lowest found, and apart, from runs that aren't among those timed here. For a metal complex that any cycle doses, a whole silane, H2, O2, O3 and N2O, that is only among the forms in which it lands from the gas. Free molecules and solids were relaxed in rev-vdW-DF2 too, in cells and meshes of their own, and each method has one cutoff for them and the slab. Atoms count as bonded within 1.22 times the sum of their covalent radii plus 0.1 Å, and hollows of different stacking aren't told apart.", "search": "The learned potential PET-MAD began 18 scans and 40 guesses with the bonds half made, and refined the lowest, which it also tried at 24 other places. Another learned potential climbed from 32 copies of the lowest tops. DFT tried 5 of the lowest paths, and a lower one may exist. Moves between sites and conformers are taken to be faster than the step. One calculator jumped between all these structures, which is the likely cause of any warning on its trajectory's energy.", "known_errors": ["Against 15 barriers of small molecules on Ru, Rh, Ir and NiAl, derived from measurements (three are those of functionals that match molecular beams, one of them RPBE), the mean absolute error was 0.41 eV (46% of the mean size) in rev-vdW-DF2, 0.50 (55%) in r²SCAN+rVV10, 0.35 (39%) in optB88-vdW and 0.16 (18%) in RPBE. On average rev-vdW-DF2 put the 7 from the gas 0.56 eV (77%) too low, the 5 splittings on the surface 0.29 eV (31%) too low and the 3 recombinations 0.28 eV (22%) too high. In rev-vdW-DF2, 29 differences between them of over 0.2 eV (0.87 on average) were 58% off, and 86% had the right sign. So rev-vdW-DF2 missed our pass mark (0.2 eV and 25%, with differences under 50% off and 85% right in sign). RPBE met it. Trends between faces are barely tested. No measured case had a halogen, a precursor or a large ligand, or was on Mo or a silicide.", "In all 26 whole reactions that were checked against tabulated enthalpies (of metal halides, carbonyls and RuO₄), all four methods put the way from the gaseous precursor to the film too far uphill, by a mean 1.6 to 1.9 eV a molecule (47% to 57% of the mean size). Their spread doesn't show this error, and how it's shared among the steps is unknown.", "A random 162 steps were searched again on PET-MAD alone, about three times as hard and from another seed. In rev-vdW-DF2 its top was over 0.1 eV lower (about 14% of a typical barrier) in 24, and that much higher in 11. Only 10 of the lower ones were converged saddles that lead to the products, and those were at most 0.5 eV lower.", "As a test of the program alone, VASP made r²SCAN+rVV10 single points on the same structures for 1099 steps of smaller fragments without spin. Its barriers differed from our DFT code's by a mean 0.004 eV (0.6% of their mean size), and by at most 0.03."], "outcome": "The top is a saddle that was converged on DFT's forces, with a negative curvature along its mode. DFT relaxations from its two sides gave the structures before and after it. Those could stop at 0.05 eV/Å, so either may be a shelf and no true minimum.", "top_above_the_reactants_eV": {"rev-vdW-DF2": 0.53, "r²SCAN+rVV10": 0.68, "optB88-vdW": 0.52, "RPBE": 0.62, "range": "0.16 eV, 27% of their mean size (0.16 eV without RPBE)"}, "top_above_the_free_molecule_eV": {"rev-vdW-DF2": -3.29, "r²SCAN+rVV10": -3.44, "optB88-vdW": -3.36, "RPBE": -1.86, "range": "1.58 eV, 53% of their mean size (0.15 eV without RPBE)", "signs": "agree"}, "reaction_energy_eV": {"rev-vdW-DF2": -0.58, "r²SCAN+rVV10": -0.59, "optB88-vdW": -0.57, "RPBE": -0.41, "range": "0.18 eV, 33% of their mean size (0.02 eV without RPBE)", "signs": "agree"}, "rates": {"about": "By transition-state theory, at kT/h over the highest in free energy of the top and the two sides, with no tunnelling, diffusion or count of equivalent paths. Where two fragments meet, a constant is per site, and is to be multiplied by both coverages. The adsorbate's atoms vibrate harmonically on a rigid slab, with imaginary modes and those under 50 cm⁻¹ raised to that, which understates the entropy of what is loosely bound.", "°C": [200, 300, 400], "forward": {"rev-vdW-DF2_zero_point_change_to_the_top_eV": -0.01, "rev-vdW-DF2_prefactor_over_the_top_at_300_°C_per_s": "3.8e+12", "log10_rate_constant_per_s": {"rev-vdW-DF2": [7.0, 8.0, 8.7], "r²SCAN+rVV10": [5.5, 6.7, 7.6], "optB88-vdW": [7.2, 8.1, 8.8], "RPBE": [6.1, 7.2, 8.1], "range": [1.7, 1.4, 1.2], "range_without_RPBE": [1.7, 1.4, 1.2]}}, "backward": {"rev-vdW-DF2_zero_point_change_to_the_top_eV": -0.02, "rev-vdW-DF2_prefactor_over_the_top_at_300_°C_per_s": "4.8e+12", "log10_rate_constant_per_s": {"rev-vdW-DF2": [1.0, 3.1, 4.5], "r²SCAN+rVV10": [-0.6, 1.7, 3.4], "optB88-vdW": [1.3, 3.3, 4.7], "RPBE": [1.9, 3.8, 5.1], "range": [2.5, 2.1, 1.7], "range_without_RPBE": [1.9, 1.6, 1.3]}}, "from_the_gas": {"about": "Of an ideal gas that is trapped at every collision, and then either leaves or takes this step, on 15 sites a nm².", "collisions_per_site_and_s_at_10_Pa": [4600.0, 4100.0, 3800.0], "log10_chance_per_collision": {"rev-vdW-DF2": [0.0, 0.0, 0.0], "r²SCAN+rVV10": [0.0, 0.0, 0.0], "optB88-vdW": [0.0, 0.0, 0.0], "RPBE": [0.0, 0.0, 0.0], "range": [0.0, 0.0, 0.0], "range_without_RPBE": [0.0, 0.0, 0.0]}}}, "in_rev-vdW-DF2": {"apart": {"RhCl(PF3)2*": "Rh to 2 Rh and 2 Si; Cl to 1 Si", "Rh(PF3)2*": "Rh to 4 Rh and 2 Si", "Cl*": "Cl to 1 Si"}, "along_the_path": {"before": {"eV_against_the_top_on_the_structures_mesh": -0.52, "parting_Rh1–Cl2_Å": 2.63, "bonded": "Rh to 2 Rh and 2 Si; Cl to 1 Si"}, "top": {"eV_against_the_top_on_the_structures_mesh": 0.0, "parting_Rh1–Cl2_Å": 3.89, "bonded": "Rh to 2 Rh and 2 Si; Cl to 1 Rh and 1 Si"}, "after": {"eV_against_the_top_on_the_structures_mesh": -0.09, "parting_Rh1–Cl2_Å": 4.44, "bonded": "Rh to 2 Rh and 2 Si; Cl to 2 Rh"}}, "at_the_top": {"bonds_to_the_slab_Å": {"Rh1–Si(s)": [2.34, 2.37], "Rh1–Rh(s)": [2.72, 2.81], "Cl2–Si(s)": [2.45], "Cl2–Rh(s)": [2.53]}, "own_bonds_Å": {"Rh1–P4": 2.2, "F3–P4": 1.58, "P4–F5": 1.58, "P4–F6": 1.58, "Rh1–P8": 2.2, "F7–P8": 1.58, "P8–F9": 1.58, "P8–F10": 1.58}, "bader_charge_e": -0.96, "bader_charges_e": {"Rh1": -0.47, "Cl2": -0.52, "F3": -0.79, "P4": 2.42, "F5": -0.8, "F6": -0.79, "F7": -0.81, "P8": 2.4, "F9": -0.79, "F10": -0.81}, "work_function_eV": {"clean": 4.84, "with_it": 5.21}, "d_band_centre_of_the_bonded_atoms_when_clean_eV": -2.06, "largest_move_of_a_slab_atom_Å": 0.27, "wavenumbers_cm-1": "26i 17 22 29 34 39 53 64 103 121 128 150 174 191 202 226 269 284 337 341 349 354 478 490 784 802 805 815 823 840", "structure_Å": "Rh1 0.00 0.00 1.65; Cl2 3.66 1.31 1.53; F3 0.32 -2.09 4.13; P4 1.12 -1.08 3.21; F5 2.31 -2.04 2.82; F6 1.85 -0.28 4.35; F7 -3.05 0.86 2.58; P8 -1.51 1.12 2.80; F9 -1.51 1.00 4.38; F10 -1.54 2.70 2.71; Rh(s) -0.74 0.75 -0.86; Rh(s) 1.28 -1.16 -0.57; Si(s) 1.57 1.12 0.27; Si(s) -1.03 -1.51 0.20; Rh(s) 3.47 2.31 -0.79"}}, "doubts": ["Some of these results are doubtful; see the notes after them."], "notes_on_the_results": {"doubts": ["On PET-MAD the molecule broke as it landed in 38 of 112 tries, so it probably also has a faster way to split than this one."]}, "run_times": ["a search for a fragment's poses with the learned potential PET-MAD (106 atoms): 1,248 s on 16 vCPUs (AMD EPYC).", "a search for a step's saddles with the learned potential PET-MAD (106 atoms): 1,443 s on 16 vCPUs (Intel Xeon).", "rev-vdW-DF2 search for a saddle and its ends in our DFT code, with the learned potential PET-MAD choosing the steps, 2 runs (106 atoms): 578 to 1,960 s each on 16 vCPUs (AMD EPYC).", "rev-vdW-DF2 relaxation of a slab in our DFT code (96 atoms): 34 s on 16 vCPUs (AMD EPYC).", "rev-vdW-DF2 single point on a slab in our DFT code, with a search for lower electronic states, 3 runs (96 to 106 atoms): 30 to 600 s each on 16 vCPUs (AMD EPYC, Intel Xeon).", "r²SCAN+rVV10 single point on a slab in our DFT code, with a search for lower electronic states, 2 runs (96 to 106 atoms): 127 to 138 s each on 16 vCPUs (AMD EPYC).", "optB88-vdW single point on a slab in our DFT code, with a search for lower electronic states, 2 runs (96 to 106 atoms): 26 to 50 s each on 16 vCPUs (AMD EPYC).", "RPBE single point on a slab in our DFT code, with a search for lower electronic states, 2 runs (96 to 106 atoms): 19 to 39 s each on 16 vCPUs (AMD EPYC).", "searches for saddles and their ends with a learned potential, and not DFT (106 atoms): 27 s on one shared H100.", "rev-vdW-DF2 force constants of an adsorbate by finite differences in our DFT code, 2 runs (106 atoms): 574 to 2,092 s each on 16 vCPUs (AMD EPYC, Intel Xeon)."]}